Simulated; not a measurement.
{"material": "AgMg(110) on HfO₂(−111) (baddeleyite structure)", "family": "metal films on oxides and halides", "design": {"metal": "AgMg(110)", "substrate": "HfO2(-111)"}, "interface": "AgMg(110) on HfO₂(−111) (baddeleyite structure)", "metal_structure": "caesium chloride", "model": "A clean film on a clean face, at 0 K. It is strained to a common cell with at least six of its atoms to a layer, and never to a smaller one or a multiple of that, even where the two lattices match, so it usually meets the face at many different sites. The work of adhesion is the work to part them, or twice the metal's surface energy if that is less. The contact angle follows from it by the Young–Dupré equation.", "method": "r²SCAN+rVV10 with PAW at 450 eV, in the DFT code. The learned potential PET-MAD searched for the face's reconstruction and the film's placing, and DFT relaxed the lowest that it found, with the ceramic's lower half held and the film's outer layers rigid. There is no dipole correction. Each material's crystal and surface energy, and an insulator's band edges, were calculated once beforehand, and aren't among this design's timed runs.", "check_against_measurements": {"summary": "The work of adhesion was compared with published wetting, mostly read at second hand (Harding 1970, Ogino 1973, Li 1992, Gladkikh 2015, and others). Nearly all is of liquid drops, whose works were divided by 0.78, the median ratio of the liquids' measured tensions to the calculated surface energies. On 46 pairs, changes were 0.73 J/m² off, against 0.84 for predicting none, but changes of substrate alone were no better than predicting none, and Fe, Co and Ni on silica came out about 1 J/m² too low. So the least change is supported only for a change of metal. A single contact angle, fitted to all pairs, does better, at 0.60. Pairs that reacted in the laboratory were left out, though some are allowed here, such as Ti on MgO. The angle was not scored, and the height and the barrier are unchecked. Three pairs that were found later, on Y₂O₃ and BaTiO₃, were missed by 0.4 to 0.6 J/m², and leave those figures nearly as they are. Only 16 of the listed crystals were compared, so the rest are unchecked, as are films of Sb, Bi and compounds.", "properties": {"work of adhesion": {"bar": "missed, with an error in a change of 0.73 J/m² where at most 0.45 was allowed, and 73% of signs right where 80% were needed", "least_change_taken_as_resolved": "0.8 J/m²"}}, "failed": {"a work of adhesion's change between two substrates": "an error in a change of 0.68 J/m², against a bar of 0.45 and 0.60 for predicting no change"}}, "warnings": ["The film is perfectly ordered, and none of its elements is let gather at a face. Its contact angle is only formal."], "work_of_adhesion_J_per_m2": 0.92, "work_to_part_J_per_m2": 0.92, "work_to_part_before_sides_relax_J_per_m2": 1.44, "work_to_part_by_PET_MAD_J_per_m2": 0.67, "given_back_as_sides_relax_J_per_m2": {"film": 0.15, "ceramic": 0.37}, "contact_angle_degrees": 99, "metal_surface_energy_J_per_m2": 1.09, "ceramic_surface_energy_mean_of_both_faces_J_per_m2": 1.49, "first_layer_above_highest_ceramic_atom_angstrom": 1.83, "first_layer_to_nearest_ceramic_atom": {"Ag–O": {"least_angstrom": 2.64, "mean_angstrom": 3.14, "film_atoms": 6, "film_atoms_near_the_least": 2, "near_means_within_angstrom": 0.35}, "Ag–Hf": {"least_angstrom": 3.27, "mean_angstrom": 3.62, "film_atoms": 6, "film_atoms_near_the_least": 3, "near_means_within_angstrom": 0.35}, "Mg–O": {"least_angstrom": 1.95, "mean_angstrom": 2.47, "film_atoms": 6, "film_atoms_near_the_least": 4, "near_means_within_angstrom": 0.35}, "Mg–Hf": {"least_angstrom": 3.04, "mean_angstrom": 3.23, "film_atoms": 6, "film_atoms_near_the_least": 5, "near_means_within_angstrom": 0.35}}, "in_the_top_angstrom_of_a_cell_of_the_bare_face": "4 O and 1 Hf", "area_angstrom2": 87.3, "film_principal_strains": [0.0203, -0.067], "angle_as_laid_between_film_shortest_in_plane_bond_and_face_shortest_repeat_degrees": 51.6, "k_mesh": [4, 2, 1], "electron_barrier_with_HSE06_edges_eV": 1.51, "ceramic_HSE06_gap_on_its_mesh_eV": 5.71, "barrier_range_over_the_middle_atoms_eV": 0.87, "barrier_definition": "The bulk's HSE06 conduction edge, lined up on the electrostatic potential at the slab's middle atoms, less the slab's r²SCAN+rVV10 Fermi level. The range is the span of those atoms' line-ups. That span is between single sites of a thin, relaxed slab, and isn't the mean's error. In 173 test designs the innermost atoms alone moved the mean by at most about 0.25 eV.", "bulk_HSE06_and_r2SCAN_edges_seconds_on_16_CPUs": 60, "crystals": ["HfO₂ is indexed in P21/c, with a = 5.092 Å, b = 5.184 Å, c = 5.259 Å, β = 99.3°, as DFT relaxed it.", "AgMg is indexed in Pm-3m, with a = 3.288 Å, as DFT relaxed it. It started from the Crystallography Open Database's entry 1509456, which PET-MAD relaxed first."], "structure_relaxed_by_PET_MAD": {"cell_angstrom": [[6.702, 0.0, 0.0], [-0.258, 13.026, 0.0], [0.0, 0.0, 28.838]], "elements": ["O", "O", "O", "O", "O", "O", "Hf", "Hf", "O", "O", "Hf", "Hf", "Hf", "Hf", "O", "O", "Hf", "Hf", "O", "O", "O", "O", "O", "O", "O", "O", "O", "O", "O", "O", "Hf", "Hf", "O", "O", "Hf", "Hf", "Hf", "Hf", "O", "O", "Hf", "Hf", "O", "O", "O", "O", "O", "O", "O", "O", "O", "O", "O", "O", "Hf", "Hf", "O", "O", "Hf", "Hf", "Hf", "Hf", "O", "O", "Hf", "Hf", "O", "O", "O", "O", "O", "O", "Mg", "Mg", "Mg", "Mg", "Mg", "Mg", "Ag", "Ag", "Ag", "Ag", "Ag", "Ag", "Mg", "Mg", "Mg", "Mg", "Mg", "Mg", "Ag", "Ag", "Ag", "Ag", "Ag", "Ag", "Mg", "Mg", "Mg", "Mg", "Mg", "Mg", "Ag", "Ag", "Ag", "Ag", "Ag", "Ag", "Mg", "Mg", "Mg", "Mg", "Mg", "Mg", "Ag", "Ag", "Ag", "Ag", "Ag", "Ag"], "positions_angstrom": [[1.703, 1.59, 5.5], [4.925, 8.103, 5.5], [4.651, 2.442, 5.941], [1.171, 8.955, 5.941], [3.186, 5.781, 6.031], [6.408, 12.294, 6.031], [6.648, 1.502, 6.378], [3.168, 8.015, 6.378], [0.093, 3.618, 6.38], [3.315, 10.131, 6.38], [4.805, 4.388, 6.647], [1.325, 10.902, 6.647], [1.404, 5.097, 6.925], [4.626, 11.61, 6.925], [6.168, 5.974, 6.684], [2.688, 12.487, 6.684], [3.057, 1.513, 6.936], [6.279, 8.026, 6.936], [2.854, 3.661, 7.434], [6.076, 10.174, 7.434], [5.052, 0.548, 7.64], [1.572, 7.061, 7.64], [1.117, 1.445, 7.983], [4.339, 7.959, 7.983], [5.04, 4.091, 8.615], [1.56, 10.605, 8.615], [1.119, 4.788, 8.985], [4.341, 11.302, 8.985], [3.332, 1.727, 9.221], [-0.148, 8.24, 9.221], [3.088, 3.913, 9.527], [6.31, 10.426, 9.527], [3.292, 5.942, 9.63], [-0.188, 12.456, 9.63], [4.828, 0.314, 9.787], [1.348, 6.828, 9.787], [1.358, 0.984, 9.957], [4.58, 7.497, 9.957], [6.121, 1.889, 10.138], [2.642, 8.388, 10.141], [6.315, 3.914, 10.219], [2.822, 10.418, 10.221], [6.106, 6.098, 10.581], [2.621, 12.587, 10.555], [1.601, 3.016, 10.797], [4.814, 9.534, 10.811], [4.367, 3.78, 11.149], [0.905, 10.27, 11.15], [1.604, 6.369, 11.837], [4.783, 12.92, 11.798], [1.144, 0.698, 12.12], [4.378, 7.281, 12.167], [6.598, 4.169, 12.349], [3.067, 10.675, 12.393], [6.362, 6.324, 12.744], [2.87, 12.852, 12.709], [3.231, 1.851, 12.945], [6.492, 8.362, 13.061], [1.271, 2.678, 12.863], [4.532, 9.26, 12.898], [4.61, 3.371, 13.089], [1.115, 9.976, 13.145], [2.528, 4.202, 13.573], [5.864, 10.779, 13.262], [2.909, 6.299, 13.381], [6.037, 12.854, 13.361], [6.087, 1.973, 13.497], [2.593, 8.475, 13.702], [4.79, 5.332, 13.714], [1.326, 11.989, 13.899], [1.01, 6.236, 14.394], [4.196, 12.729, 14.302], [4.66, 12.586, 16.193], [4.824, 8.364, 16.343], [4.708, 16.918, 16.423], [1.44, 12.527, 15.875], [1.536, 7.936, 15.569], [1.37, 17.449, 15.542], [2.817, 14.984, 16.345], [2.913, 10.25, 16.524], [3.399, 6.156, 16.67], [6.702, 14.917, 16.165], [6.728, 10.22, 16.412], [6.398, 6.162, 16.702], [4.739, 14.745, 18.582], [4.811, 10.505, 18.648], [4.907, 6.073, 18.881], [1.35, 14.773, 18.7], [1.435, 10.447, 18.786], [1.565, 6.126, 18.712], [2.992, 12.631, 18.381], [3.183, 8.287, 18.716], [2.956, 16.956, 18.637], [6.501, 12.605, 18.282], [6.527, 8.278, 18.672], [6.446, 16.94, 18.582], [4.766, 12.613, 21.013], [4.852, 8.271, 21.013], [4.68, 16.955, 21.013], [1.415, 12.613, 21.013], [1.501, 8.271, 21.013], [1.329, 16.955, 21.013], [3.048, 14.784, 21.013], [3.134, 10.442, 21.013], [3.22, 6.1, 21.013], [6.399, 14.784, 21.013], [6.485, 10.442, 21.013], [6.571, 6.1, 21.013], [4.723, 14.784, 23.338], [4.809, 10.442, 23.338], [4.895, 6.1, 23.338], [1.372, 14.784, 23.338], [1.458, 10.442, 23.338], [1.544, 6.1, 23.338], [3.09, 12.613, 23.338], [3.177, 8.271, 23.338], [3.004, 16.955, 23.338], [6.442, 12.613, 23.338], [6.528, 8.271, 23.338], [6.356, 16.955, 23.338]]}, "structure_relaxed_by_DFT": {"cell_angstrom": [[6.702, 0.0, 0.0], [-0.258, 13.026, 0.0], [0.0, 0.0, 28.838]], "elements": ["O", "O", "O", "O", "O", "O", "Hf", "Hf", "O", "O", "Hf", "Hf", "Hf", "Hf", "O", "O", "Hf", "Hf", "O", "O", "O", "O", "O", "O", "O", "O", "O", "O", "O", "O", "Hf", "Hf", "O", "O", "Hf", "Hf", "Hf", "Hf", "O", "O", "Hf", "Hf", "O", "O", "O", "O", "O", "O", "O", "O", "O", "O", "O", "O", "Hf", "Hf", "O", "O", "Hf", "Hf", "Hf", "Hf", "O", "O", "Hf", "Hf", "O", "O", "O", "O", "O", "O", "Mg", "Mg", "Mg", "Mg", "Mg", "Mg", "Ag", "Ag", "Ag", "Ag", "Ag", "Ag", "Mg", "Mg", "Mg", "Mg", "Mg", "Mg", "Ag", "Ag", "Ag", "Ag", "Ag", "Ag", "Mg", "Mg", "Mg", "Mg", "Mg", "Mg", "Ag", "Ag", "Ag", "Ag", "Ag", "Ag", "Mg", "Mg", "Mg", "Mg", "Mg", "Mg", "Ag", "Ag", "Ag", "Ag", "Ag", "Ag"], "positions_angstrom": [[1.703, 1.59, 5.5], [4.925, 8.103, 5.5], [4.651, 2.442, 5.941], [1.171, 8.955, 5.941], [3.186, 5.781, 6.031], [6.408, 12.294, 6.031], [6.648, 1.502, 6.378], [3.168, 8.015, 6.378], [0.093, 3.618, 6.38], [3.315, 10.131, 6.38], [4.805, 4.388, 6.647], [1.325, 10.902, 6.647], [1.404, 5.097, 6.925], [4.626, 11.61, 6.925], [6.168, 5.974, 6.684], [2.688, 12.487, 6.684], [3.057, 1.513, 6.936], [6.279, 8.026, 6.936], [2.854, 3.661, 7.434], [6.076, 10.174, 7.434], [5.052, 0.548, 7.64], [1.572, 7.061, 7.64], [1.117, 1.445, 7.983], [4.339, 7.959, 7.983], [5.04, 4.091, 8.615], [1.56, 10.605, 8.615], [1.119, 4.788, 8.985], [4.341, 11.302, 8.985], [3.332, 1.727, 9.221], [-0.148, 8.24, 9.221], [3.088, 3.913, 9.527], [6.31, 10.426, 9.527], [3.292, 5.942, 9.63], [-0.188, 12.456, 9.63], [4.828, 0.314, 9.787], [1.348, 6.828, 9.787], [1.358, 0.984, 9.957], [4.58, 7.497, 9.957], [6.112, 1.886, 10.113], [2.631, 8.388, 10.111], [6.312, 3.907, 10.236], [2.827, 10.413, 10.238], [6.091, 6.092, 10.55], [2.611, 12.584, 10.518], [1.586, 3.012, 10.764], [4.802, 9.528, 10.777], [4.363, 3.781, 11.125], [0.905, 10.281, 11.123], [1.6, 6.319, 11.785], [4.783, 12.85, 11.742], [1.139, 0.681, 12.089], [4.356, 7.279, 12.144], [6.592, 4.149, 12.334], [3.062, 10.644, 12.378], [6.353, 6.306, 12.735], [2.867, 12.833, 12.696], [3.231, 1.837, 12.831], [6.492, 8.348, 12.94], [1.261, 2.662, 12.872], [4.53, 9.24, 12.922], [4.6, 3.342, 13.081], [1.104, 9.952, 13.13], [2.516, 4.186, 13.533], [5.853, 10.764, 13.206], [2.897, 6.276, 13.346], [6.036, 12.828, 13.312], [6.046, 1.926, 13.379], [2.541, 8.439, 13.643], [4.778, 5.322, 13.668], [1.322, 11.971, 13.86], [0.978, 6.225, 14.344], [4.193, 12.733, 14.243], [4.63, 12.621, 16.142], [4.805, 8.377, 16.227], [4.69, 16.933, 16.334], [1.403, 12.533, 15.853], [1.565, 7.938, 15.515], [1.351, 17.441, 15.512], [2.8, 14.982, 16.314], [2.927, 10.293, 16.488], [3.395, 6.163, 16.58], [6.681, 14.942, 16.085], [6.73, 10.199, 16.339], [6.384, 6.186, 16.645], [4.731, 14.767, 18.524], [4.807, 10.518, 18.593], [4.893, 6.057, 18.823], [1.324, 14.769, 18.659], [1.417, 10.445, 18.731], [1.56, 6.153, 18.654], [2.982, 12.642, 18.382], [3.196, 8.299, 18.646], [2.921, 16.958, 18.563], [6.484, 12.609, 18.244], [6.487, 8.281, 18.616], [6.459, 16.958, 18.485], [4.755, 12.619, 20.961], [4.841, 8.277, 20.961], [4.669, 16.962, 20.961], [1.404, 12.619, 20.961], [1.49, 8.277, 20.961], [1.318, 16.962, 20.961], [3.036, 14.79, 20.961], [3.122, 10.448, 20.961], [3.209, 6.106, 20.961], [6.388, 14.79, 20.961], [6.474, 10.448, 20.961], [6.56, 6.106, 20.961], [4.712, 14.79, 23.285], [4.798, 10.448, 23.285], [4.884, 6.106, 23.285], [1.361, 14.79, 23.285], [1.447, 10.448, 23.285], [1.533, 6.106, 23.285], [3.08, 12.619, 23.285], [3.166, 8.277, 23.285], [2.994, 16.962, 23.285], [6.431, 12.619, 23.285], [6.517, 8.277, 23.285], [6.345, 16.962, 23.285]]}, "run_times": ["search of a film's placings with PET-MAD (120 atoms): 101 s on 16 vCPUs (AMD EPYC).", "r²SCAN+rVV10 relaxation of a slab, 5 runs (48 to 120 atoms): 40 to 408 s each on 16 vCPUs (AMD EPYC, Intel Xeon).", "r²SCAN+rVV10 levels of a slab (120 atoms): 130 s on 16 vCPUs (Intel Xeon)."]}